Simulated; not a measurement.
{"material": "amorphous SiO₂/largely crystalline HfO₂ with an oxide layer of 75% Pa and 25% V", "family": "dipole layers between amorphous silica and largely crystalline hafnia", "design": {"dopant": "V", "codopant": "Pa", "share": 75}, "added_cations_1e14_per_cm2": {"Pa": 5.44, "V": 1.81}, "method": "Learned potentials made this structure. NEP89 quenched the two films, and PET-MAD relaxed them, and then, with every mass set to 25 u, melted the middle of the stack at 5000 K, held it at 3200 K for 4.5 ps, cooled it to 1400 K in 9 ps and then to 100 K, and relaxed it. r²SCAN at 500 eV (PAW, Γ point, dipole correction) then relaxed it for up to 12 steps, towards 0.12 eV/Å. Atoms tagged 0 stayed where the potentials put them, and those tagged 2 moved as one body. The undoped stacks' and crystalline oxides' values were calculated beforehand in the DFT code, with the same PAW files. A threshold shift is the vacuum step of a blank, which is the same stack with a layer of HfO₂, less this stack's.", "check_against_measurements": "This method missed its check: for six elements, differences between mean shifts were 0.32 V off, where 0.25 was allowed and predicting no change gives 0.44. That supports a large change's direction, and not its size. The other quantities are unchecked. No measured shift was compared for Pa. No measured shift was compared for V.", "limits": "There is no silicon channel, gate metal or fixed charge, and the layer was put at the interface by hand. The potentials have no explicit long-range electrostatics. PET-MAD's energies favour large dipoles more than r²SCAN's do, so it probably exaggerates differences between layers. The slab's free faces can set its gap. The melt's height is fixed by an assumed volume for each oxide, which the added thickness mostly repeats.", "note": "This is one small glass. Its step scatters from glass to glass by 0.6 to 1.2 V, depending on the layer, so only the mean of many is a prediction. A state's shares are as the DFT code divides it among the atoms, and another division would give other shares.", "zero_of_the_shifts": "The blank only adds HfO₂ to HfO₂, which should shift nothing, yet its vacuum step lies 0.26 ± 0.05 V from that of the stack with no layer, for an unknown cause. So the zero of these shifts is unsure by about that much, and those from the blank were mostly more negative than the measured ones.", "threshold_shift_of_all_cells_V": {"mean": -0.267, "standard_error": 0.06, "cells": 127, "mean_from_the_stack_with_no_layer": -0.001}, "r2SCAN": {"vacuum_step_hafnia_less_silica_eV": -1.363, "slab_gap_eV": 2.462, "highest_filled_state_shares": {"O": 0.95, "Si": 0.0, "Hf": 0.05, "V": 0.0, "Pa": 0.0}, "lowest_empty_state_shares": {"O": 0.18, "Si": 0.01, "Hf": 0.0, "V": 0.25, "Pa": 0.56}, "threshold_shift_V": 0.025, "largest_force_left_eV_per_angstrom": 0.092, "dopants": {"Pa": {"effective_coordination_number": 5.42, "oxygen_bond_angstrom": 2.183, "share_of_its_oxygens_on_Si": 0.41, "share_of_its_oxygens_on_Hf": 0.45}, "V": {"effective_coordination_number": 3.94, "oxygen_bond_angstrom": 1.731, "share_of_its_oxygens_on_Si": 0.12, "share_of_its_oxygens_on_Hf": 0.5}}, "Si_O_Si_bridges": 38, "oxygens_on_one_Si": 21, "O_O_bonds": 0}, "structure_from_the_learned_potentials": {"cell_angstrom": [10.5, 10.5, 30.0], "elements": "O Si O O O O Si O O O Si O O O Si O O Si O Si O Si O O O Si O Si Si O Si Si O O O O Si O O O O O Si O O O O O Si Si Si Si O O O O O O O O Si O O Si Si Si O O Si O Si O Hf O O O Hf Hf Hf O O O Hf Hf O O O Hf Hf O O Hf O O O O Hf O O Hf Hf Hf O O O O O O Hf O Hf O O O O O Hf O Hf Hf O Hf O Hf O O O O O O Hf O Hf O O O O O Hf Hf O O O O V Pa O Pa O O Pa O O O O O O O O O O O O Pa O V Pa O Pa O O O", "tags": "1010111101100101101110101000101111011100001000010010101001000001011011002222222111221221121211111221122211222111212121212121212122112212121112111111111111111111111111111111", "positions_angstrom": [[9.564, 1.763, 16.551], [9.276, 6.598, 8.802], [9.086, 8.282, 19.014], [2.996, 5.014, 5.085], [6.884, 1.979, 11.256], [8.117, 8.544, 11.623], [1.295, 0.792, 11.957], [6.816, 0.962, 15.365], [1.563, 6.036, 6.816], [8.576, 6.266, 10.198], [5.728, 1.043, 16.57], [9.256, 2.443, 7.37], [2.486, 1.594, 8.81], [0.045, 5.039, 14.256], [8.118, 1.306, 7.259], [8.719, 0.245, 10.835], [9.826, 2.623, 13.623], [5.619, 5.34, 8.356], [4.485, 1.517, 10.355], [3.258, 0.577, 9.828], [0.843, 1.913, 10.889], [3.418, 9.474, 7.339], [8.862, 3.22, 18.841], [8.483, 7.932, 8.284], [8.998, 9.75, 16.319], [4.455, 5.193, 5.788], [5.246, 6.572, 5.426], [1.819, 4.564, 6.153], [1.815, 8.412, 16.335], [4.248, 5.209, 7.446], [9.816, 2.12, 18.145], [0.095, 3.147, 10.191], [4.271, 5.713, 17.397], [9.034, 2.75, 10.023], [0.328, 7.123, 8.749], [6.635, 6.294, 11.951], [3.039, 5.888, 13.225], [0.143, 4.291, 11.371], [0.644, 3.569, 8.657], [4.739, 2.2, 7.502], [10.146, 8.079, 6.374], [4.772, 8.794, 6.763], [8.11, 6.925, 11.611], [6.522, 4.073, 7.837], [7.016, 1.912, 6.225], [3.622, 9.763, 8.942], [6.17, 6.789, 7.884], [9.194, 8.837, 13.784], [5.922, 2.996, 6.746], [5.887, 7.631, 6.511], [8.004, 1.503, 10.167], [8.675, 8.676, 6.858], [2.453, 0.03, 11.116], [8.685, 10.321, 6.907], [8.29, 0.48, 13.423], [0.257, 4.085, 6.049], [2.465, 3.141, 6.674], [9.275, 6.424, 12.614], [2.119, 8.528, 7.192], [7.323, 1.287, 8.673], [10.026, 3.853, 7.503], [3.101, 0.407, 6.606], [5.366, 3.873, 5.486], [5.35, 5.427, 11.473], [0.922, 7.451, 7.255], [5.314, 2.223, 11.523], [0.081, 5.059, 17.105], [9.201, 5.213, 7.903], [8.904, 9.883, 12.287], [5.347, 5.361, 9.884], [3.167, 1.871, 7.354], [7.318, 8.254, 6.02], [9.734, 2.409, 23.385], [8.379, 9.413, 24.846], [3.128, 5.909, 24.856], [8.379, 5.909, 24.847], [9.747, 5.908, 23.379], [7.078, 4.156, 24.485], [9.747, 9.41, 23.377], [9.103, 5.845, 21.123], [5.83, 8.274, 14.599], [4.075, 9.41, 21.207], [1.832, 7.659, 24.486], [7.084, 7.66, 24.477], [4.001, 6.122, 14.498], [8.32, 0.673, 22.895], [5.929, 2.411, 24.914], [8.35, 3.944, 20.671], [8.367, 7.742, 20.737], [3.071, 4.152, 22.904], [4.207, 1.193, 15.941], [1.824, 0.661, 24.493], [5.908, 2.329, 17.498], [1.864, 0.308, 19.293], [3.604, 3.299, 18.87], [8.075, 4.183, 12.86], [10.459, 7.161, 14.059], [0.677, 2.409, 24.915], [5.6, 4.157, 23.101], [5.72, 2.427, 19.516], [2.962, 4.069, 20.704], [4.495, 5.91, 23.383], [0.351, 4.157, 23.102], [5.939, 5.914, 24.905], [6.257, 7.44, 16.991], [4.35, 0.763, 19.244], [3.083, 7.661, 22.901], [5.598, 0.663, 23.101], [4.482, 2.411, 23.392], [4.38, 2.458, 21.215], [0.226, 9.377, 19.307], [6.418, 4.375, 19.646], [5.94, 9.408, 24.907], [3.984, 6.129, 11.926], [5.61, 7.661, 23.089], [8.265, 4.027, 15.61], [7.077, 0.662, 24.484], [9.526, 2.41, 21.312], [4.494, 9.411, 23.385], [8.337, 0.736, 20.776], [3.12, 2.412, 24.874], [3.152, 7.559, 20.7], [8.321, 4.15, 22.897], [2.19, 5.099, 17.507], [0.687, 5.913, 24.91], [7.057, 2.373, 21.05], [3.128, 9.412, 24.857], [2.138, 5.482, 19.461], [0.351, 0.664, 23.102], [3.07, 0.673, 22.906], [4.446, 7.279, 15.989], [9.014, 6.841, 15.595], [1.826, 4.156, 24.492], [8.371, 2.411, 24.864], [9.61, 9.523, 21.244], [0.361, 7.66, 23.092], [3.347, 8.913, 16.231], [8.334, 7.662, 22.892], [2.987, 0.884, 20.853], [6.036, 5.969, 18.446], [7.064, 9.443, 21.017], [0.687, 9.407, 24.908], [5.905, 10.024, 17.145], [6.621, 7.221, 19.867], [9.833, 4.217, 12.972], [7.455, 8.84, 15.486], [2.671, 3.486, 16.251], [5.735, 9.386, 19.331], [1.38, 8.204, 20.412], [1.842, 1.377, 13.377], [10.292, 0.457, 14.98], [1.738, 6.816, 13.201], [0.871, 2.672, 18.175], [4.062, 5.822, 21.274], [1.834, 2.491, 20.984], [2.714, 4.262, 13.268], [4.256, 7.893, 19.035], [6.924, 0.691, 19.273], [2.046, 6.773, 16.38], [7.922, 5.595, 17.764], [5.254, 3.83, 11.859], [4.914, 1.578, 12.952], [0.1, 10.265, 12.42], [7.349, 2.624, 14.102], [1.532, 0.824, 16.032], [9.006, 5.298, 16.507], [3.541, 2.67, 14.327], [1.007, 8.92, 17.587], [2.635, 1.652, 17.668], [9.669, 0.742, 19.069], [5.514, 3.433, 14.724], [0.921, 8.791, 15.02]]}, "structure_after_r2SCAN": {"cell_angstrom": [10.5, 10.5, 30.0], "elements": "O Si O O O O Si O O O Si O O O Si O O Si O Si O Si O O O Si O Si Si O Si Si O O O O Si O O O O O Si O O O O O Si Si Si Si O O O O O O O O Si O O Si Si Si O O Si O Si O Hf O O O Hf Hf Hf O O O Hf Hf O O O Hf Hf O O Hf O O O O Hf O O Hf Hf Hf O O O O O O Hf O Hf O O O O O Hf O Hf Hf O Hf O Hf O O O O O O Hf O Hf O O O O O Hf Hf O O O O V Pa O Pa O O Pa O O O O O O O O O O O O Pa O V Pa O Pa O O O", "tags": "1010111101100101101110101000101111011100001000010010101001000001011011002222222111221221121211111221122211222111212121212121212122112212121112111111111111111111111111111111", "positions_angstrom": [[9.604, 1.493, 16.489], [9.276, 6.598, 8.802], [9.197, 7.895, 19.049], [2.996, 5.014, 5.085], [6.91, 1.871, 11.29], [8.097, 8.479, 11.683], [1.309, 0.74, 11.956], [6.833, 0.736, 15.363], [1.563, 6.036, 6.816], [8.578, 6.258, 10.194], [5.77, 0.824, 16.587], [9.256, 2.443, 7.37], [2.486, 1.594, 8.81], [0.012, 4.919, 14.288], [8.118, 1.306, 7.259], [8.723, 0.146, 10.789], [9.842, 2.499, 13.597], [5.619, 5.34, 8.356], [4.522, 1.503, 10.315], [3.276, 0.578, 9.819], [0.876, 1.899, 10.921], [3.418, 9.474, 7.339], [8.87, 2.9, 18.832], [8.483, 7.932, 8.284], [9.071, 9.532, 16.281], [4.455, 5.193, 5.788], [5.246, 6.572, 5.426], [1.819, 4.564, 6.153], [1.923, 8.176, 16.396], [4.248, 5.209, 7.446], [9.802, 1.805, 18.11], [0.109, 3.112, 10.187], [4.428, 5.438, 17.421], [9.056, 2.674, 10.051], [0.328, 7.123, 8.749], [6.655, 6.211, 11.967], [3.102, 5.705, 13.284], [0.128, 4.252, 11.373], [0.644, 3.569, 8.657], [4.739, 2.2, 7.502], [10.146, 8.079, 6.374], [4.772, 8.794, 6.763], [8.11, 6.862, 11.622], [6.522, 4.073, 7.837], [7.016, 1.912, 6.225], [3.622, 9.763, 8.942], [6.17, 6.789, 7.884], [9.313, 8.801, 13.792], [5.922, 2.996, 6.746], [5.887, 7.631, 6.511], [8.013, 1.435, 10.168], [8.675, 8.676, 6.858], [2.496, 0.026, 11.124], [8.685, 10.321, 6.907], [8.313, 0.41, 13.377], [0.257, 4.085, 6.049], [2.465, 3.141, 6.674], [9.277, 6.354, 12.618], [2.119, 8.528, 7.192], [7.323, 1.287, 8.673], [10.026, 3.853, 7.503], [3.101, 0.407, 6.606], [5.366, 3.873, 5.486], [5.368, 5.358, 11.474], [0.922, 7.451, 7.255], [5.339, 2.166, 11.515], [0.251, 4.846, 17.094], [9.201, 5.213, 7.903], [8.925, 9.815, 12.261], [5.337, 5.354, 9.884], [3.167, 1.871, 7.354], [7.318, 8.254, 6.02], [9.767, 2.111, 23.399], [8.412, 9.115, 24.86], [3.161, 5.611, 24.869], [8.412, 5.61, 24.861], [9.78, 5.61, 23.392], [7.11, 3.858, 24.498], [9.779, 9.112, 23.39], [9.135, 5.55, 21.139], [5.856, 8.092, 14.685], [4.152, 9.123, 21.183], [1.865, 7.36, 24.499], [7.117, 7.361, 24.49], [4.097, 5.914, 14.54], [8.353, 0.375, 22.909], [5.962, 2.113, 24.927], [8.41, 3.649, 20.683], [8.39, 7.445, 20.75], [3.103, 3.853, 22.918], [4.233, 0.987, 15.992], [1.857, 0.363, 24.506], [5.956, 2.087, 17.543], [1.84, 0.07, 19.32], [3.566, 3.145, 18.862], [8.081, 4.059, 12.918], [10.486, 7.022, 14.054], [0.709, 2.111, 24.929], [5.632, 3.858, 23.114], [5.752, 2.182, 19.556], [2.977, 3.82, 20.748], [4.527, 5.611, 23.397], [0.384, 3.858, 23.116], [5.972, 5.616, 24.919], [6.359, 7.231, 17.025], [4.304, 0.554, 19.22], [3.116, 7.363, 22.915], [5.631, 0.365, 23.114], [4.515, 2.112, 23.406], [4.389, 2.182, 21.213], [0.246, 9.096, 19.345], [6.501, 4.108, 19.646], [5.973, 9.11, 24.92], [3.994, 6.019, 11.963], [5.642, 7.363, 23.103], [8.379, 3.826, 15.635], [7.11, 0.364, 24.498], [9.562, 2.098, 21.309], [4.527, 9.113, 23.398], [8.338, 0.451, 20.794], [3.153, 2.114, 24.887], [3.16, 7.241, 20.689], [8.354, 3.852, 22.91], [2.397, 4.853, 17.581], [0.72, 5.614, 24.923], [7.087, 2.119, 21.087], [3.161, 9.114, 24.871], [2.212, 5.33, 19.532], [0.383, 0.365, 23.115], [3.102, 0.375, 22.92], [4.525, 7.075, 16.037], [9.099, 6.683, 15.617], [1.859, 3.858, 24.505], [8.404, 2.113, 24.878], [9.629, 9.242, 21.246], [0.394, 7.362, 23.106], [3.429, 8.728, 16.239], [8.367, 7.363, 22.905], [2.978, 0.606, 20.884], [6.227, 5.676, 18.398], [7.1, 9.144, 20.998], [0.719, 9.108, 24.922], [5.972, 9.816, 17.185], [6.641, 6.969, 19.83], [9.827, 4.102, 12.974], [7.474, 8.672, 15.565], [2.733, 3.223, 16.282], [5.688, 9.116, 19.389], [1.431, 8.011, 20.502], [1.8, 1.209, 13.446], [10.44, 0.18, 14.942], [1.791, 6.625, 13.296], [0.869, 2.333, 18.176], [4.12, 5.52, 21.296], [1.864, 2.218, 20.988], [2.786, 4.078, 13.328], [4.209, 7.686, 19.008], [6.863, 0.427, 19.359], [2.256, 6.556, 16.466], [8.126, 5.354, 17.785], [5.315, 3.764, 11.838], [4.859, 1.499, 12.91], [0.118, 10.183, 12.352], [7.48, 2.446, 14.164], [1.574, 0.549, 16.09], [9.187, 5.109, 16.488], [3.602, 2.48, 14.394], [1.094, 8.626, 17.652], [2.664, 1.386, 17.733], [9.626, 0.421, 19.024], [5.613, 3.164, 14.768], [0.994, 8.575, 15.097]]}, "run_times": ["melt and quench of 2 cells with the learned potential PET-MAD, 64 runs (172 atoms): 1,989 to 6,439 s each on 4 vCPUs (AMD EPYC, Intel Xeon).", "r²SCAN relaxation, 128 runs (172 atoms): 423 to 2,079 s each on 16 vCPUs (AMD EPYC, Intel Xeon).", "HSE06 single point, 4 runs (172 atoms): 623 to 1,666 s each on 16 vCPUs (AMD EPYC, Intel Xeon)."]}